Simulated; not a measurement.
{"formula": "Sc2AlSnC", "space_group": "P4/mmm", "property": "Mössbauer parameters", "of": {"nucleus": "119Sn"}, "method": {"name": "r²SCAN", "program": "dft", "known_error": "In our tests its isomer shifts missed 27 measured ones by 0.12 mm/s on average, and its splittings were typically a quarter off, and too large for tin(II)."}, "notes": ["The parameters are for atoms at rest. Velocities are for the γ ray of 23.87 keV. The splitting has the sign of eQVzz, for the excited level's tabulated quadrupole moment Q of −132 mb (Stone, IAEA, INDC(NDS)-0833, 2021).", "The isomer shift is against CaSnO₃ or SnO₂, from the density at the nucleus by a straight line that is fitted to the measured shifts of 27 sites. How well it ranks similar crystals hasn't been tested.", "Spin–orbit coupling is left out, which can move the gradients at and beside Sn. In our tests it moved some heavy elements' by next to nothing, and Bi's in Bi₂Se₃ by over half."], "values": {"sites": {"Sn": {"isomer_shift_mm_per_s": 1.77, "quadrupole_splitting_mm_per_s": 1.12, "Vzz_1e21_V_per_m2": -13.5, "asymmetry": 0, "Vzz_axis": "along c"}}}, "structure": {"cell": {"a": 4.6, "c": 4.032}, "sites": [["Sc", "2e", 0, 0.5, 0.5], ["Al", "1a", 0, 0, 0], ["Sn", "1c", 0.5, 0.5, 0], ["C", "1b", 0, 0, 0.5]], "relaxed_in": "r²SCAN", "starting_structure": "a calculated one from the Alexandria database"}, "ground_state": {"method": "r²SCAN", "program": "dft", "energy_above_hull_meV_per_atom": 82, "magnetic_order": "none"}, "notes_on_the_results": {"notes": ["By Löwdin's projections, Sn's valence shell holds 1.37 s and 3.25 p electrons, of which the p orbital along the axis of Vzz holds 1.18 electrons, and the two across it 1.03 each on average. These counts move charge from anions to cations, so they compare only between sites with like neighbours, and to about 0.03 electron. In our tests an imbalance of under 0.2 electron followed the gradient poorly. In a few test crystals an s electron was worth about +3.6 mm/s of shift, and a p electron −0.4."]}, "run_times": {"this_property": ["r²SCAN single point with electric field gradients, 2 runs (5 atoms): 13 s (2,178 k-points) and 23 s (4,536 k-points) on 4 vCPUs (AMD EPYC).", "r²SCAN single point (5 atoms, 1,008 k-points): 10 s on 4 vCPUs (AMD EPYC).", "Together these used 3.1 vCPU-minutes."]}}